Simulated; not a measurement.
{"series": "The antiphase boundary on (1 1 0) in zinc-blende ZnSe, by biaxial strain", "what_changes": "the biaxial strain", "about": "These values are gathered from the members' own records, and the series may have further members that aren't given here. A pair of members is compared in the methods that have both. The methods disagree on it if two put it in opposite orders, each by more than any stated margin, and it's otherwise too close to tell if one is within that margin. Signs are counted likewise. A percentage is null where the mean size is within the margin. Agreement between methods doesn't show that they're right.", "quantities": [{"quantity": "the fault's energy, in mJ/m²", "methods_and_checks": [{"for": ["−2% of biaxial strain", "+2% of biaxial strain"], "about": "r²SCAN relaxed a member in the DFT code, with plane waves and PAW, and any other functional is a single point on that structure, scaled to its own volume but for HSE06 and TASK. The strain lies in the fault's plane, and the crystal is free along the normal. Boundaries of this sort haven't been checked against measurements. The effect of strain or of carriers hasn't been checked against measurements."}, {"for": ["none"], "about": "r²SCAN relaxed a member in the DFT code, with plane waves and PAW, and any other functional is a single point on that structure, scaled to its own volume but for HSE06 and TASK. Boundaries of this sort haven't been checked against measurements."}], "members": [{"member": "−2% of biaxial strain", "note": "This boundary is only metastable. ", "r2SCAN": 2037.0, "HSE06": 2087.0, "PBEsol": 1839.0, "LDA": 1899.0}, {"member": "none", "note": "This boundary is only metastable. ", "r2SCAN": 1940.0, "HSE06": 1985.0, "PBEsol": 1755.0, "LDA": 1817.0}, {"member": "+2% of biaxial strain", "note": "This boundary is only metastable. ", "r2SCAN": 1837.0, "HSE06": 1876.0, "PBEsol": 1663.0, "LDA": 1726.0}], "agreement": {"margin": 2.0, "all methods": {"on_each_member's_sign": {"agree": 3, "disagree": 0}, "on_each_pair's_order": {"agree": 3, "disagree": 0}}, "HSE06 against r2SCAN": {"on_each_member's_sign": {"agree": 3, "disagree": 0}, "on_each_pair's_order": {"agree": 3, "disagree": 0}, "mean_difference": 44.7, "mean_absolute_difference_as_percent_of_the_mean_size": 2.3, "mean_absolute_difference_in_changes_between_members_as_percent_of_their_mean_size": 5.5}, "PBEsol against r2SCAN": {"on_each_member's_sign": {"agree": 3, "disagree": 0}, "on_each_pair's_order": {"agree": 3, "disagree": 0}, "mean_difference": -186.0, "mean_absolute_difference_as_percent_of_the_mean_size": 9.6, "mean_absolute_difference_in_changes_between_members_as_percent_of_their_mean_size": 12.0}, "LDA against r2SCAN": {"on_each_member's_sign": {"agree": 3, "disagree": 0}, "on_each_pair's_order": {"agree": 3, "disagree": 0}, "mean_difference": -124.0, "mean_absolute_difference_as_percent_of_the_mean_size": 6.4, "mean_absolute_difference_in_changes_between_members_as_percent_of_their_mean_size": 13.5}}}, {"quantity": "the narrowing of the gap in the repeated cell, in eV", "methods_and_checks": [{"for": ["−2% of biaxial strain", "+2% of biaxial strain"], "about": "Repeating the fault confines an edge that it doesn't bind, which lessens a narrowing or makes it negative. A lone fault has no such part. r²SCAN relaxed a member in the DFT code, with plane waves and PAW, and any other functional is a single point on that structure, scaled to its own volume but for HSE06 and TASK. Against 12 measured falls of an exciton's energy at stacking faults, HSE06's narrowing had a median error of 23% (0.03 eV). It was within 15% for six of seven faults in 4H-SiC and 78% too large for the (4,1) fault, and 31 to 52% too small in GaN, ZnO and GaAs. Other boundaries' levels weren't checked. Cells half as long again moved five narrowings by 0.02 eV (14%) on average, and more than doubled 3C-SiC's, which is polar. The effect of strain or of carriers hasn't been checked against measurements."}, {"for": ["none"], "about": "Repeating the fault confines an edge that it doesn't bind, which lessens a narrowing or makes it negative. A lone fault has no such part. r²SCAN relaxed a member in the DFT code, with plane waves and PAW, and any other functional is a single point on that structure, scaled to its own volume but for HSE06 and TASK. Against 12 measured falls of an exciton's energy at stacking faults, HSE06's narrowing had a median error of 23% (0.03 eV). It was within 15% for six of seven faults in 4H-SiC and 78% too large for the (4,1) fault, and 31 to 52% too small in GaN, ZnO and GaAs. Other boundaries' levels weren't checked. Cells half as long again moved five narrowings by 0.02 eV (14%) on average, and more than doubled 3C-SiC's, which is polar."}], "members": [{"member": "−2% of biaxial strain", "note": "This boundary is only metastable. ", "HSE06": 1.187, "r2SCAN": 1.086, "TASK": 1.711}, {"member": "none", "note": "This boundary is only metastable. ", "HSE06": 1.19, "r2SCAN": 1.064, "TASK": 1.686}, {"member": "+2% of biaxial strain", "note": "This boundary is only metastable. ", "HSE06": 1.009, "r2SCAN": 0.892, "TASK": 1.417}], "agreement": {"margin": 0.01, "all methods": {"on_each_member's_sign": {"agree": 3, "disagree": 0}, "on_each_pair's_order": {"agree": 2, "disagree": 0, "too_close_to_tell": 1}}, "r2SCAN against HSE06": {"on_each_member's_sign": {"agree": 3, "disagree": 0}, "on_each_pair's_order": {"agree": 2, "disagree": 0, "too_close_to_tell": 1}, "mean_difference": -0.115, "mean_absolute_difference_as_percent_of_the_mean_size": 10.2, "mean_absolute_difference_in_changes_between_members_as_percent_of_their_mean_size": 13.8}, "TASK against HSE06": {"on_each_member's_sign": {"agree": 3, "disagree": 0}, "on_each_pair's_order": {"agree": 2, "disagree": 0, "too_close_to_tell": 1}, "mean_difference": 0.476, "mean_absolute_difference_as_percent_of_the_mean_size": 42.2, "mean_absolute_difference_in_changes_between_members_as_percent_of_their_mean_size": 64.1}}}]}